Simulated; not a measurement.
{"film": "Ir", "face": "Ir(211)", "precursor": "Ir(CH2CHCH2)3", "co_reactants": ["O2", "H2"], "about": "A calculated cycle of thermal atomic layer deposition (ALD), in growth on one face of the film itself, so it says nothing of nucleation on another material. Its values are calculated, and use a measurement only where they say so. The precursor and the process may never have been tried, and volatility wasn't calculated. * marks an adsorbed species, (g) a gas and (s) a solid. Formulas show which atoms are joined, and no multiple bonds.", "caveat": "In rev-vdW-DF2's tests of this slab with Cl, CO and an adatom, a finer k-mesh than the energies' moved an energy of adsorption by up to 0.008 eV (0.4%), a wider cell (where the site was the same) by 0.009 eV (0.5%), and more held layers by 0.02 eV (1.2%), where the percentages are of those energies' mean size.", "series": ["Thermal ALD on Ir(211) with O2 and then H2, in which the metal's precursor changes", "Thermal ALD on Ir(211) from Ir(CH2CHCH2)3, in which the co-reactant changes", "Thermal ALD from Ir(CH2CHCH2)3 and O2 and then H2, in which the film or its face changes"], "conditions": "Ir(CH2CHCH2)3 at 10 Pa for 2 s, then O2 at 100 Pa for 10 s, then H2 at 100 Pa for 10 s, each followed by 5 s in vacuum.", "method": {"slab": "The slab was cut from the crystal at rev-vdW-DF2's lattice (a = 3.859 Å), and is 8.5 Å thick, with its lowest 50% of atoms held. It has (111) terraces three atoms wide, between (100) steps.", "dft": "Plane-wave PAW DFT in our DFT code. Each adsorbed fragment and each step was calculated alone on a slab about 11 to 14 Å wide. Learned potentials proposed poses and paths, and rev-vdW-DF2 gave the structures and the adsorbates' harmonic vibrations. r²SCAN+rVV10, optB88-vdW and RPBE are single points on those. optB88-vdW is close kin to rev-vdW-DF2, so their agreement shows little. RPBE has no dispersion, and can leave a molecule unbound on those structures, which acts as a false barrier to its landing, so its kinetics means little for bulky precursors.", "network": "The steps were listed by rule: the loss of each ligand, the scissions of small fragments, chosen transfers of H and of ligands, and the ways to volatile products. A step outside that list may be faster. A metal complex or silane that any of our cycles doses is taken only in the pose in which it lands, even where a step makes it on the face. Some have a form that is lower by 0.2 to about 2 eV, so such a step can be far too slow. A larger ligand breaks down only by the one or two routes that a rough search with the learned potential PET-MAD found easiest, and takes H in one order. That choice matters: for one Ru precursor, adding other cycles' carbon fragments cut the growth 7 to 600 times, and the precursor's own deposition thousands of times.", "rates": "Harmonic transition-state theory, on the adsorbates' own modes less a saddle's lowest, with those under 50 cm⁻¹ raised to that, and ideal gases with their full entropy. There's no tunnelling, and equivalent paths count once. Diffusion and a molecule's landing in its adsorbed state are assumed to have no barrier. An atom joins or leaves a solid, with no barrier, as a bare adatom. On a flat face a lone one usually lies well above the solid, so the last ligand may leave more easily at a real step or island. A metal atom can also do so with one of the face's O, as at a kink, and in a further run with one halogen. Either can give etching, which may or may not be real. Where DFT's layers of a compound film's own elements, or of Al or Zn, gather into islands, atoms also pass straight between those and the solids, which can speed etching as well as growth, though a step's values are a lone adatom's. Other atoms first have to leave theirs.", "simulation": "Our own mean-field rate equations, with 15 sites a nm² and nothing fitted to measurements, ran from the clean face for up to 100 cycles. Residues can go on building up for thousands, so even a growth that isn't marked as still changing may later fall, or stop. By-products never return, one with a metal, Si or B but no C or H leaves no faster than its vapour pressure in that functional allows (where it isn't also a reactant, and the calculated solids and 100 Pa of O2 can make it up; RPBE's is often many powers of ten above the others', and can give false etching), and the face keeps its structure. In a cycle, residues stay on top and block the face, and a solid that their chemical potentials favour is only noted. The precursor was also run by itself, on the steps that all its cycles on this face share, and once more with its metal's carbides, nitrides, oxides and phosphides free to grow and one atomic layer of the film within reach. Any carbon of its own can also become graphite, with no barrier, in a third such run, and in no other. In those three its own O, and its N except on a nitride, are crowded as its other fragments are. No other solid has a surface of its own, so the model can miss the growth of an oxide that ends a real window. The cycles ended sooner only where they repeated exactly, or were very slow to integrate. Any others are marked as still changing if their deposit varied by over 5% plus 0.005 atoms a nm² in the last 30, unless they swing. A swing's mean can depend on the time steps. Bare foreign adatoms that are under 1e-20 a site name no solid, unless the face also holds islands of them, or bare carbon chains.", "crowding": "A fragment's binding weakens as in DFT's layers of it, or of one with the same two or more atoms other than H, and steeply beyond the densest, which a small cell can make too sharp for a large ligand. Any other, and NH3, is raised by the layer's spreading pressure times its van der Waals footprint, and if it's volatile by at most its binding. Any attraction in DFT's layers is left out, unless single atoms gather into islands. A gas with a calculated vapour pressure counts as volatile above 1e-4 Pa, a sharp switch that can itself start or stop the growth. Only this cycle's own layers lend their curves, so another cycle on this face may crowd the same fragment differently. A molecule that may lie on top of the layer takes almost no room, so one that evaporates slowly can pile up past a layer. A metal complex's saddle is raised as its reactants are, and any other by the mean of its two sides. There are no hydrogen bonds between unlike species, so NH3 and H2O are hindered too much. In 5678 of our rev-vdW-DF2 calculations of a fragment or a saddle in a layer of another, made after this rule was chosen, the mean rise was 0.52 eV, and 0.80 eV by this rule, whose mean error was 0.50 eV (77% of the rises' mean size). 40% of those layers were of O, CO, Cl or F, and 75% on pure metals. A full layer can jam, since a step's products need their whole size in it, which can give a false lack of growth. Growth can be very sensitive to those sizes: making one residue 7% smaller cut one cycle's a hundredfold, and giving fragments that differ only in H their own sizes, in place of one, moved some onsets by over 200 K, in several functionals alike. The model also assumes that H crowds only H, that bare metal atoms crowd only each other, that a co-reactant's own O, N, halogen, Si, B, Al or Zn species crowd only each other (but for O beside a halide or oxide precursor), and that all the rest crowd each other. In DFT's layers those groups do crowd each other. The assumption stands in for a real layer's defects and for reactions on top of it, so the groups' amounts can add up to more than a real face holds. One further run has a single group. Where a layer was calculated in two cells, and its lone fragment binds more strongly in the wider one than in the narrower, that gain is left out, as is any smaller repulsion."}, "checks_against_measurements": ["This model missed our pass mark against published processes (70% of each outcome right, and temperatures within 50 K, better than guessing their median and 75% in order). So did an earlier version, whose cases guided its changes. It ran at its own doses, on flat faces, and is fitted to no case, but wasn't built blind to any. Growth counted, self-limited or not, at any temperature that the paper tried, unless one foreign solid stayed favoured. The figures are rev-vdW-DF2's. Its new cases are too few for a pass. Of 6 processes that grew the metal, it grew it in 3, but all of those are just old cases with one more dose. In 6 that grew an oxide or a nitride, it grew no metal, but nothing else either. For 7 precursors, its temperatures of decomposition were a mean 219 K from the published ones (42% of the absolute temperature; +162 K with its sign), or 120 K (23%; +40 K) if their carbon can become graphite, against 85 K for guessing their median. Many of the published ones are only upper bounds, and one is disputed. On the old cases, which are no test of the changes, it grew the metal in 19 of the 24 that did (RPBE in 4, and rev-vdW-DF2 in 2 if every adsorbate crowds every other), and wrongly in 3 of the 11 that didn't. It was off by 78 K (16%; +58 K) in 18 lowest reported temperatures of growth, against 47 K for guessing, and by 267 K (50%; +255 K) in 8 of decomposition, or 126 K (24%; +37 K) with graphite, against 86 K. Temperatures outside 50 to 650 °C count as those ends, and without graphite 9 of the 15 precursors didn't decompose below 650 °C. Most of the processes that grew the metal burn the ligands of Ru, Rh or Ir, and none confirms the model's growth from a chloride, or of a silicide or an aluminide.", "Against the tabulated enthalpies of 26 whole reactions of 12 precursors (halides, carbonyls and RuO₄), for each molecule of precursor, the mean absolute error was 1.57 eV (47% of the mean size) in rev-vdW-DF2, 1.59 (47%) in r²SCAN+rVV10, 1.94 (57%) in optB88-vdW and 1.76 (52%) in RPBE. Every one was too far uphill in every method, so the methods' spread doesn't show this error. VASP repeated three of them in all but RPBE, and was a further 0.05 to 0.36 eV uphill (2% to 13% of the error). In rev-vdW-DF2, 93 differences between them of over 0.3 eV (5.1 on average) were 15% off, and 95% had the right sign. So rev-vdW-DF2 missed our pass mark (0.5 eV and 15%). For 3 that burn two precursors' ligands, the mean absolute error was 5.53 eV (8.9% of the mean size) in rev-vdW-DF2, 4.46 (7.1%) in r²SCAN+rVV10, 5.67 (9.1%) in optB88-vdW and 4.88 (7.8%) in RPBE. So rev-vdW-DF2 missed our pass mark (the same).", "Against 15 barriers of small molecules on Ru, Rh, Ir and NiAl, derived from measurements (three are those of functionals that match molecular beams, one of them RPBE), the mean absolute error was 0.41 eV (46% of the mean size) in rev-vdW-DF2, 0.50 (55%) in r²SCAN+rVV10, 0.35 (39%) in optB88-vdW and 0.16 (18%) in RPBE. On average rev-vdW-DF2 put the 7 from the gas 0.56 eV (77%) too low, the 5 splittings on the surface 0.29 eV (31%) too low and the 3 recombinations 0.28 eV (22%) too high. In rev-vdW-DF2, 29 differences between them of over 0.2 eV (0.87 on average) were 58% off, and 86% had the right sign. So rev-vdW-DF2 missed our pass mark (0.2 eV and 25%, with differences under 50% off and 85% right in sign). RPBE met it. Trends between faces are barely tested. No measured case had a halogen, a precursor or a large ligand, or was on Mo or a silicide.", "Against 9 binding energies of H, O and small molecules on Ru, Rh and Ir, derived from measurements, the mean absolute error was 0.33 eV (29% of the mean size) in rev-vdW-DF2, 0.49 (43%) in r²SCAN+rVV10, 0.33 (29%) in optB88-vdW and 0.29 (25%) in RPBE. In rev-vdW-DF2, all of them were too strong. RPBE's error is mostly that of NH₃ and two alkanes, which it binds too weakly or not at all. In rev-vdW-DF2, 7 differences between them of over 0.2 eV (0.61 on average) were 25% off, and 100% had the right sign. So rev-vdW-DF2 missed our pass mark (0.2 eV and 25%, with differences under 50% off and 85% right in sign). Trends between faces are barely tested. No measured case had a halogen, a precursor or a large ligand, or was on Mo or a compound."], "this_network": {"fragments": 65, "steps": {"with a saddle": 132, "with no saddle on their lowest proposed path": 1, "with an estimated top": 4}, "layers": 11}, "how_steps_are_given": "Each functional's list is the reaction energy and the barrier (electronic, in eV), and log10 of the rate constant per second at 200, 300 and 400 °C. All are for the bare face, and count from reactants that lie apart, so crowding changes them. A rate is the constant times each reactant's coverage, and a landing's is for one site at its dose's pressure. The bonds and the prefactor are rev-vdW-DF2's, and the prefactor goes with the electronic barrier at 300 °C. The lists of fastest steps rank only scissions, chosen transfers and desorption, and not additions or most other reverse steps, which may be faster.", "cycle": {"simulation": "rev-vdW-DF2's at 300 °C", "outcome": "self-limited growth", "its last cycle's balance for each Ir atom, to two figures, without traces but with side reactions, which an endless supply of gas can make huge": "Ir(CH2CHCH2)3(g) + 1.5 O2(g) → Ir(s) + 0.96 CH3CHCH2(g) + 1.6 CH2CCH2(g) + 0.88 CO2(g) + 0.19 C2H2(g) + 0.13 CO(g) + 0.25 H2(g) + H2O(g)", "route": "One closed route along that cycle's net flows, for one unit of Ir. Others run beside it, so its net reaction needn't be the balance. On balance this route takes up no O2 and H2.", "net": {"reaction": "Ir(CH2CHCH2)3(g) → Ir(s) + 3/2 CH3CHCH2(g) + 3/2 CH2CCH2(g)", "electronic energy, and free energy at 200, 300 and 400 °C with each gas at 1 bar, in eV": {"rev-vdW-DF2": [0.55, -1.4, -1.78, -2.14], "r²SCAN+rVV10": [0.73, -1.22, -1.59, -1.96], "optB88-vdW": [0.48, -1.47, -1.84, -2.21], "RPBE": [0.07, -1.88, -2.26, -2.62]}, "agreement": "The functionals agree on the sign at 300 °C, where they differ by up to 0.67 eV, or 36% of its mean size.", "by_other_methods": {"about": "Enthalpy at 298 K, partly from measurement. The gases and the solid's free atoms are in each method, in Gaussians, with rev-vdW-DF2's vibrations. The atoms condense by their elements' measured enthalpies of sublimation (CRC Handbook, 2000), and a compound forms from its elements in rev-vdW-DF2. It has no spin–orbit coupling, whose lowering of a heavy atom would put deposition further downhill. No rate or simulation uses it. Against the tabulated enthalpies of 12 reductions of gaseous halides and oxides by H₂, the mean absolute error was 0.46 eV (20% of the mean size) in ωB97M-V, 0.55 (23%) in ωB97M(2) and 0.35 (15%) in CCSD(T). So ωB97M-V missed our pass mark (0.5 eV and 15%). On the 26 reactions by which the slabs' methods were checked, the mean absolute error was 0.72 eV (21% of the mean size) in ωB97M-V, 0.85 (25%) in ωB97M(2) and 0.32 (9.4%) in CCSD(T). On the 3 that burn ligands, the mean absolute error was 1.68 eV (2.7% of the mean size) in ωB97M-V, 1.68 (2.7%) in ωB97M(2) and 0.32 (2.1%) in CCSD(T) (on the 1 that gave a value). No scored case had Rh or Ir.", "enthalpy_at_25_°C_eV": {"CCSD(T)": 0.89, "ωB97M-V": 0.56, "ωB97M(2)": 1.5}}}, "doses": [{"dose": "Ir(CH2CHCH2)3", "sum": "Ir(CH2CHCH2)3(g) → Ir(s) + 3/2 CH3CHCH2(g) + 3/2 CH2CCH2(g)", "steps": [{"step": "Ir(CH2CHCH2)3(g) → Ir(CH2CHCH2)3*", "rev-vdW-DF2": [-5.52, 0.0, 3.7, 3.6, 3.6], "r²SCAN+rVV10": [-6.32, 0.0, 3.7, 3.6, 3.6], "optB88-vdW": [-5.32, 0.0, 3.7, 3.6, 3.6], "RPBE": [-2.86, 0.0, 3.7, 3.6, 3.6]}, {"step": "Ir(CH2CHCH2)3* → Ir(CH2CHCH2)2* + CH2CHCH2*", "rev-vdW-DF2": [-1.44, 0.21, 11.0, 11.4, 11.6], "r²SCAN+rVV10": [-1.48, 0.23, 10.7, 11.1, 11.4], "optB88-vdW": [-1.48, 0.19, 11.1, 11.5, 11.7], "RPBE": [-1.72, 0.16, 11.5, 11.8, 12.0], "bonds_at_the_saddle": "Ir–C 2.38 Å", "log10_prefactor": 13.2}, {"step": "Ir(CH2CHCH2)2* → Ir(CH2CHCH2)* + CH2CHCH2*", "rev-vdW-DF2": [-0.7, 0.25, 10.3, 10.7, 11.0], "r²SCAN+rVV10": [-0.77, 0.17, 11.1, 11.4, 11.6], "optB88-vdW": [-0.69, 0.31, 9.7, 10.2, 10.6], "RPBE": [-0.97, 0.27, 10.0, 10.5, 10.9], "bonds_at_the_saddle": "Ir–C 2.45 Å", "log10_prefactor": 12.9}, {"step": "Ir(CH2CHCH2)* → Ir(CH2CHCH)* + H*", "rev-vdW-DF2": [-0.33, 0.49, 9.0, 9.7, 10.2], "r²SCAN+rVV10": [-0.41, 0.44, 9.6, 10.2, 10.6], "optB88-vdW": [-0.26, 0.56, 8.4, 9.2, 9.7], "RPBE": [-0.16, 0.68, 7.1, 8.1, 8.8], "bonds_at_the_saddle": "C–H 1.59 Å", "log10_prefactor": 14.1}, {"step": "Ir(CH2CHCH)* → Ir* + CH2CHCH*", "rev-vdW-DF2": [0.03, 0.76, 4.9, 6.3, 7.3], "r²SCAN+rVV10": [0.01, 0.81, 4.4, 5.9, 6.9], "optB88-vdW": [0.03, 0.74, 5.1, 6.5, 7.5], "RPBE": [0.09, 0.78, 4.7, 6.1, 7.2], "bonds_at_the_saddle": "Ir–C 2.82 Å", "log10_prefactor": 13.0}, {"step": "Ir* → Ir(s)", "reaction_energy_eV": {"rev-vdW-DF2": -0.52, "r²SCAN+rVV10": -0.51, "optB88-vdW": -0.49, "RPBE": -0.47}}, {"step": "CH2CHCH2* → CH2CCH2* + H*", "times": "3/2", "rev-vdW-DF2": [0.14, 0.71, 6.2, 7.2, 8.0], "r²SCAN+rVV10": [0.11, 0.71, 6.1, 7.2, 8.0], "optB88-vdW": [0.2, 0.79, 5.3, 6.6, 7.4], "RPBE": [0.24, 0.81, 5.1, 6.3, 7.3], "bonds_at_the_saddle": "C–H 1.50 Å", "log10_prefactor": 13.5}, {"step": "CH2CHCH* + H* → CH2CHCH2*", "rev-vdW-DF2": [0.09, 0.66, 5.9, 7.2, 8.1], "r²SCAN+rVV10": [0.15, 0.69, 5.6, 6.9, 7.8], "optB88-vdW": [0.02, 0.67, 5.7, 7.0, 7.9], "RPBE": [-0.06, 0.66, 5.9, 7.2, 8.0], "bonds_at_the_saddle": "C–H 1.49 Å", "log10_prefactor": 13.0}, {"step": "CH2CHCH2* + H* → CH3CHCH2*", "times": "3/2", "rev-vdW-DF2": [0.81, 0.98, 2.5, 4.4, 5.7], "r²SCAN+rVV10": [0.98, 1.06, 1.7, 3.7, 5.1], "optB88-vdW": [0.72, 1.0, 2.4, 4.2, 5.5], "RPBE": [0.71, 0.96, 2.8, 4.6, 5.8], "bonds_at_the_saddle": "C–H 1.38 Å", "log10_prefactor": 13.0}, {"step": "CH3CHCH2* → CH3CHCH2(g)", "times": "3/2", "rev-vdW-DF2": [2.0, 2.0, -3.5, 0.1, 2.6], "r²SCAN+rVV10": [2.28, 2.28, -6.4, -2.3, 0.6], "optB88-vdW": [1.96, 1.96, -3.1, 0.5, 2.9], "RPBE": [1.1, 1.1, 6.1, 8.1, 9.4], "log10_prefactor": 17.7}, {"step": "CH2CCH2* → CH2CCH2(g)", "times": "3/2", "rev-vdW-DF2": [3.01, 3.01, -13.2, -7.8, -4.0], "r²SCAN+rVV10": [3.35, 3.35, -16.8, -10.8, -6.5], "optB88-vdW": [2.9, 2.9, -12.0, -6.8, -3.1], "RPBE": [2.08, 2.08, -3.3, 0.4, 2.9], "log10_prefactor": 18.7}]}]}, "competing_reactions": {"fastest_steps_of_each_reactant_and_ligand": {"Ir(CH2CHCH2)3*": [{"step": "Ir(CH2CHCH2)3* → Ir(CH2CHCH2)2(CH2CHCH)* + H*", "rev-vdW-DF2": [-0.81, 0.16, 12.4, 12.6, 12.7], "r²SCAN+rVV10": [-0.82, 0.17, 12.3, 12.5, 12.6], "optB88-vdW": [-0.76, 0.18, 12.2, 12.4, 12.6], "RPBE": [-0.63, 0.16, 12.4, 12.5, 12.7], "bonds_at_the_saddle": "C–H 1.54 Å", "log10_prefactor": 14.0}, {"step": "Ir(CH2CHCH2)3* → Ir(CH2CHCH2)2* + CH2CHCH2*", "values": "as above"}, {"step": "Ir(CH2CHCH2)3* → Ir(CH2CHCH2)2(CH2CCH2)* + H*", "rev-vdW-DF2": [-0.86, 1.22, 1.6, 3.5, 4.9], "r²SCAN+rVV10": [-0.85, 1.19, 1.9, 3.8, 5.1], "optB88-vdW": [-0.81, 1.36, 0.1, 2.3, 3.9], "RPBE": [-0.82, 1.47, -1.1, 1.4, 3.1], "bonds_at_the_saddle": "C–H 1.54 Å", "log10_prefactor": 14.3}, {"step": "Ir(CH2CHCH2)3* → Ir(CH2CHCH2)3(g)", "rev-vdW-DF2": [5.52, 5.52, -39.9, -29.6, -22.4], "r²SCAN+rVV10": [6.32, 6.32, -48.4, -36.6, -28.4], "optB88-vdW": [5.32, 5.32, -37.8, -27.9, -20.9], "RPBE": [2.86, 2.86, -11.6, -6.2, -2.5], "log10_prefactor": 18.9}], "O2*": [{"step": "O2* → 2 O*", "rev-vdW-DF2": [-2.69, 0.01, 13.0, 13.0, 13.0], "r²SCAN+rVV10": [-2.9, 0.04, 12.7, 12.8, 12.8], "optB88-vdW": [-2.71, 0.0, 13.0, 13.1, 13.1], "RPBE": [-2.59, 0.0, 13.0, 13.1, 13.1], "bonds_at_the_saddle": "O–O 1.54 Å", "log10_prefactor": 13.1}, {"step": "O2* → O2(g)", "rev-vdW-DF2": [2.56, 2.56, -10.3, -5.6, -2.4], "r²SCAN+rVV10": [2.52, 2.52, -9.8, -5.3, -2.1], "optB88-vdW": [2.58, 2.58, -10.4, -5.7, -2.5], "RPBE": [1.97, 1.97, -4.0, -0.4, 2.0], "log10_prefactor": 16.9}], "H2*": [{"step": "H2* → H2(g)", "rev-vdW-DF2": [0.06, 0.06, 11.6, 11.6, 11.5], "r²SCAN+rVV10": [0.07, 0.07, 11.5, 11.5, 11.4], "optB88-vdW": [0.07, 0.07, 11.4, 11.4, 11.4], "RPBE": [-0.02, 0.0, 12.4, 12.2, 12.1], "log10_prefactor": 12.1}, {"step": "H2* → 2 H*", "rev-vdW-DF2": [-1.48, 0.1, 10.3, 10.5, 10.6], "r²SCAN+rVV10": [-1.76, 0.04, 11.0, 11.0, 11.1], "optB88-vdW": [-1.35, 0.12, 10.1, 10.3, 10.5], "RPBE": [-1.31, 0.23, 9.0, 9.4, 9.6], "bonds_at_the_saddle": "H–H 0.77 Å", "log10_prefactor": 11.4}], "CH2CHCH2*": [{"step": "CH2CHCH2* → CH2CHCH* + H*", "rev-vdW-DF2": [-0.09, 0.57, 7.5, 8.4, 8.9], "r²SCAN+rVV10": [-0.15, 0.55, 7.8, 8.5, 9.1], "optB88-vdW": [-0.02, 0.65, 6.7, 7.6, 8.3], "RPBE": [0.06, 0.72, 5.9, 7.0, 7.8], "bonds_at_the_saddle": "C–H 1.49 Å", "log10_prefactor": 13.3}, {"step": "CH2CHCH2* → CH2CCH2* + H*", "values": "as above"}, {"step": "CH2CHCH2* + O* → CH2CHCH* + OH*", "rev-vdW-DF2": [0.2, 1.75, -4.2, -1.2, 0.9], "r²SCAN+rVV10": [0.17, 1.88, -5.7, -2.4, -0.1], "optB88-vdW": [0.24, 1.79, -4.7, -1.6, 0.5], "RPBE": [0.33, 1.75, -4.2, -1.2, 0.9], "bonds_at_the_saddle": "C–H 1.48 Å, H–O 1.15 Å", "log10_prefactor": 14.1}]}, "the_precursor_alone": {"about": "One dose and purge of the precursor on the clean face at 400 °C, in rev-vdW-DF2's simulation.", "gases_given_off_less_taken_up_per_nm2": {"C2H2(g)": 240, "H2(g)": 190, "Ir(CH2CHCH2)3(g)": -67, "CH2CCH2(g)": 33, "CH3CHCH2(g)": 1.0}, "left_on_each_nm2": {"C2*": 5.6}, "one_of_its_routes": "Ir(CH2CHCH2)3(g) → Ir(s) + CH2CCH2(g) + 3 C2H2(g) + 5/2 H2(g)", "steps": [{"step": "Ir(CH2CHCH2)3(g) → Ir(CH2CHCH2)3*", "values": "as above"}, {"step": "Ir(CH2CHCH2)3* → Ir(CH2CHCH2)2(CH2CHCH)* + H*", "values": "as above"}, {"step": "Ir(CH2CHCH2)2(CH2CHCH)* → Ir(CH2CHCH2)2* + CH2CHCH*", "rev-vdW-DF2": [-0.72, 0.2, 11.0, 11.4, 11.7], "r²SCAN+rVV10": [-0.81, 0.2, 11.0, 11.4, 11.7], "optB88-vdW": [-0.75, 0.18, 11.2, 11.6, 11.8], "RPBE": [-1.04, 0.14, 11.6, 11.9, 12.1], "bonds_at_the_saddle": "Ir–C 2.62 Å", "log10_prefactor": 13.2}, {"step": "Ir(CH2CHCH2)2* → Ir(CH2CHCH2)* + CH2CHCH2*", "values": "as above"}, {"step": "Ir(CH2CHCH2)* → Ir(CH2CHCH)* + H*", "values": "as above"}, {"step": "Ir(CH2CHCH)* → Ir* + CH2CHCH*", "values": "as above"}, {"step": "CH2CHCH2* → CH2CCH2* + H*", "values": "as above"}, {"step": "CH2CHCH* → CH2CHC* + H*", "times": "2", "rev-vdW-DF2": [-0.29, 0.87, 5.2, 6.6, 7.6], "r²SCAN+rVV10": [-0.41, 0.84, 5.5, 6.8, 7.8], "optB88-vdW": [-0.14, 0.98, 4.0, 5.6, 6.8], "RPBE": [-0.08, 0.97, 4.1, 5.7, 6.8], "bonds_at_the_saddle": "C–H 1.45 Å", "log10_prefactor": 14.2}, {"step": "CH2CCH2* → CH2CCH2(g)", "values": "as above"}, {"step": "CH2CHC* → CHCHC* + H*", "rev-vdW-DF2": [-0.61, 0.2, 11.9, 12.1, 12.3], "r²SCAN+rVV10": [-0.76, 0.12, 12.8, 12.9, 12.9], "optB88-vdW": [-0.56, 0.27, 11.2, 11.6, 11.8], "RPBE": [-0.57, 0.24, 11.5, 11.8, 12.0], "bonds_at_the_saddle": "C–H 1.44 Å", "log10_prefactor": 13.9}, {"step": "CH2CHC* → CH2CC* + H*", "rev-vdW-DF2": [-0.38, 0.42, 9.7, 10.3, 10.8], "r²SCAN+rVV10": [-0.5, 0.38, 10.2, 10.7, 11.1], "optB88-vdW": [-0.31, 0.49, 9.0, 9.8, 10.3], "RPBE": [-0.38, 0.43, 9.7, 10.3, 10.7], "bonds_at_the_saddle": "C–H 1.50 Å", "log10_prefactor": 14.1}, {"step": "CHCHC* → CHC* + CH*", "rev-vdW-DF2": [-0.16, 1.4, -1.1, 1.4, 3.2], "r²SCAN+rVV10": [-0.22, 1.37, -0.8, 1.6, 3.4], "optB88-vdW": [-0.1, 1.43, -1.5, 1.1, 2.9], "RPBE": [-0.15, 1.45, -1.6, 1.0, 2.8], "bonds_at_the_saddle": "C–C 2.07 Å", "log10_prefactor": 13.7}, {"step": "CH2CC* → CHCC* + H*", "rev-vdW-DF2": [0.33, 1.15, 2.6, 4.5, 5.9], "r²SCAN+rVV10": [0.26, 1.12, 2.9, 4.8, 6.1], "optB88-vdW": [0.41, 1.24, 1.6, 3.7, 5.2], "RPBE": [0.39, 1.21, 1.9, 4.0, 5.4], "bonds_at_the_saddle": "C–H 1.47 Å", "log10_prefactor": 14.6}, {"step": "CHCC* → CHC* + C*", "rev-vdW-DF2": [-0.69, 1.08, 1.4, 3.4, 4.8], "r²SCAN+rVV10": [-0.83, 1.05, 1.8, 3.7, 5.0], "optB88-vdW": [-0.66, 1.13, 0.9, 3.0, 4.4], "RPBE": [-0.62, 1.25, -0.3, 1.9, 3.5], "bonds_at_the_saddle": "C–C 2.10 Å", "log10_prefactor": 12.9}, {"step": "CH* + C* → CHC*", "rev-vdW-DF2": [-0.23, 1.12, 1.4, 3.5, 4.9], "r²SCAN+rVV10": [-0.16, 1.18, 0.8, 3.0, 4.5], "optB88-vdW": [-0.19, 1.12, 1.4, 3.4, 4.9], "RPBE": [-0.15, 1.17, 0.9, 3.0, 4.5], "bonds_at_the_saddle": "C–C 2.28 Å", "log10_prefactor": 13.3}, {"step": "CHC* + H* → C2H2*", "times": "3", "rev-vdW-DF2": [0.36, 0.86, 3.9, 5.5, 6.6], "r²SCAN+rVV10": [0.43, 0.92, 3.3, 5.0, 6.2], "optB88-vdW": [0.29, 0.86, 3.9, 5.5, 6.6], "RPBE": [0.38, 0.87, 3.8, 5.4, 6.6], "bonds_at_the_saddle": "C–H 1.50 Å", "log10_prefactor": 13.1}, {"step": "C2H2* → C2H2(g)", "times": "3", "rev-vdW-DF2": [3.42, 3.42, -18.4, -12.2, -7.8], "r²SCAN+rVV10": [3.82, 3.82, -22.6, -15.7, -10.8], "optB88-vdW": [3.21, 3.21, -16.2, -10.4, -6.3], "RPBE": [2.56, 2.56, -9.3, -4.6, -1.4], "log10_prefactor": 17.9}, {"step": "2 H* → H2*, with no saddle by assumption", "times": "5/2", "note": "Many starts of H2* fell apart as they relaxed on the learned potential PET-MAD, so the simulation lets it split and rejoin with no saddle, beside any path that has one. DFT didn't test that.", "reaction_energy_eV": {"rev-vdW-DF2": 1.48, "r²SCAN+rVV10": 1.76, "optB88-vdW": 1.35, "RPBE": 1.31}}, {"step": "H2* → H2(g)", "times": "5/2", "values": "as above"}, {"step": "Ir* → Ir(s)", "values": "as above"}]}, "by_thermodynamics": {"about": "Each reactant's most favourable overall reaction by itself or with the film, whatever its rate, among the calculated solids and this network's gases, by rev-vdW-DF2's free energy at 300 °C.", "Ir(CH2CHCH2)3": {"reaction": "Ir(CH2CHCH2)3(g) → Ir(s) + 21/4 C(s) + 15/4 CH4(g)", "electronic energy, and free energy at 200, 300 and 400 °C with each gas at 1 bar, in eV": {"rev-vdW-DF2": [-5.59, -7.32, -7.64, -7.96], "r²SCAN+rVV10": [-5.74, -7.47, -7.79, -8.11], "optB88-vdW": [-5.63, -7.36, -7.69, -8.0], "RPBE": [-5.03, -6.76, -7.09, -7.4]}, "agreement": "The functionals agree on the sign at 300 °C, where they differ by up to 0.70 eV, or 9% of its mean size."}, "O2": {"reaction": "Ir(s) + O2(g) → IrO2(s)", "electronic energy, and free energy at 200, 300 and 400 °C with each gas at 1 bar, in eV": {"rev-vdW-DF2": [-2.81, -1.81, -1.61, -1.41], "r²SCAN+rVV10": [-2.98, -1.98, -1.78, -1.58], "optB88-vdW": [-3.06, -2.06, -1.87, -1.67], "RPBE": [-1.8, -0.8, -0.61, -0.41]}, "agreement": "The functionals agree on the sign at 300 °C, where they differ by up to 1.26 eV, or 86% of its mean size."}, "H2": "none"}, "decomposition_in_the_gas": {"method": "Single points in Gaussian bases in our DFT code, on PBE0-D3(BJ) structures, for the single steps that a search with the learned potential OrbMol-v2 found likeliest. Saddles have transition-state theory's rates, and bonds that break without one a ceiling, from rejoining at every collision. The rates are for 10 Pa of the vapour in 100 Pa of N2, and are forward ones alone, so less is lost where the products rejoin. Surfaces, chains and routes of several steps aren't counted, and can be far faster. Against 5 measured rates of silanes' and aluminium alkyls' eliminations at high pressure, the rates were off by a mean factor of 18.1 in ωB97M-V, 19.8 in PBE0-D3(BJ) and 86.0 in r²SCAN-D4. As free-energy barriers, in ωB97M-V, 8 differences between them of over 0.2 eV (0.68 on average) were 29% off, and 100% had the right sign. So ωB97M-V missed our pass mark (tenfold, with differences under 50% off and 85% right in sign). No transition metal's rate was checked, nor the slowing at low pressure. These rates aren't in the simulation.", "Ir(CH2CHCH2)3": {"no_result": "It isn't given here."}, "O2": {"fastest_at_400_°C": "O2 → 2 O", "log10 of a ceiling on the calculated channels' forward rate per second at 200, 300 and 400 °C": {"ωB97M-V": [-48.3, -38.7, -32.0], "PBE0-D3(BJ)": [-49.1, -39.4, -32.5], "r²SCAN-D4": [-51.4, -41.2, -34.1], "ωB97M(2)": [-47.9, -38.4, -31.7], "CCSD(T)": [-45.8, -36.6, -30.2]}}, "H2": {"fastest_at_400_°C": "H2 → 2 H", "log10 of a ceiling on the calculated channels' forward rate per second at 200, 300 and 400 °C": {"ωB97M-V": [-39.8, -31.6, -25.8], "PBE0-D3(BJ)": [-38.0, -30.1, -24.5], "r²SCAN-D4": [-39.4, -31.3, -25.6], "ωB97M(2)": [-39.8, -31.6, -25.8], "CCSD(T)": [-40.2, -31.9, -26.1]}}}}, "simulated_growth": {"about": "Simulated every 25 °C. Growth is the metal's atoms a nm² in the last cycle, and counts from 0.15. It's unlimited, as in chemical vapour deposition, if it's over 30 or if a dose of the precursor by itself still deposits over a quarter as much after 200 to 1,900 s of it, on the shared steps, which lack any traps or routes that this cycle's add. That deposit may then still be changing, by tenfold or more. What one reactant deposits otherwise is named at about that share, and etching is a net loss of the metal. Such rates assume an endless supply of gas. Self-limited growth needn't be saturated, since the cycle may clear the residues that stop a reactant by itself. A window is where growth is self-limited, the metal's share of the deposit is within 9 at.% of the film's, the precursor doesn't go on depositing with its residues, and no foreign solid is named. One is named only if it's favoured at the end of every dose (in unlimited growth, of the precursor's), among the elements and the incomplete set of compounds, nearly all binary, that were calculated. The face also has to hold over one atom a nm² of each of its foreign elements, even if only in whole ligands, so a solid may be favoured within a window too. Of several, the one that gains most for each of its atoms is named, though another may be more stable. Where the cycles swing, and no solid passes that test in all of them, one that passes it in over half of them is named. Wherever growth passed those tests as self-limited, up to five cycles were also run with the precursor's dose 100 times as long, and likewise with that of any co-reactant with Al or Zn. The precursor's part of a deposit is its metal, and that co-reactant's is all the rest. Unless that part was then under 4.5 atoms a nm², or under 7.5 times the usual growth, whole runs followed with the dose 10 and 100 times as long, and one that swings gives its mean. A rise from one length to the next is steep if each usual dose's length adds over 0.15 atoms a nm², and over a quarter of the usual growth. Growth doesn't count as self-limited where that part passes 45 atoms a nm² (80 for the precursor on a metal, with a co-reactant of Si or B, or with one of Al or Zn where the precursor alone deposits under 0.15) with or after a steep rise, even if it then levels off. Where the hundredfold dose gave under 45, but over 13.5 and over 22.5 times the usual growth, a dose 1,000 times as long was run too, which counts only if its own rise is steep. All those runs start from the clean face, which a longer dose can poison sooner, so a rise can be missed. The amounts are given up to 400 °C, and not for the further runs. All four functionals put every checked deposition from a halide, a carbonyl or RuO4 too far uphill, by about half of its enthalpy's mean size, so a lack of growth, or etching, may be false even where they agree.", "doubt": "In the model all sites are alike, and each fragment and top has the best place that was found, so on this face every site can act as the step's edge, and the terraces have no paths of their own. As the precursor lands, a ligand already lets go of much of its hold on the metal, so its binding includes that, and its first barriers aren't those of the whole molecule. Whether a search finds such a form is partly chance, and can make similar precursors' binding differ by over 2 eV. The precursor's carbon has no sink in the model's main runs, so any that stays shuts the face, and limits the growth by assumption. A lack of deposition by the precursor alone, or a window's upper end, is therefore no sign that it's stable. In the other limit, if its carbon can also become graphite with no barrier, which may be too easy, the precursor alone first goes on depositing at 50 °C in rev-vdW-DF2. Only bare C atoms and chains become graphite, so any other fragments can jam the face, and delay that by over 100 K. IrO2 or IrO3 leaves as fast as its vapour pressure in the model allows at 325 to 650 °C in rev-vdW-DF2; 500 to 650 °C in r²SCAN+rVV10; 325 to 650 °C in optB88-vdW. That rate is an upper bound, and the pressure can be several powers of ten off, so any etching, onset or end of growth there is unsure. Growth counts as self-limited at 300 °C in rev-vdW-DF2; 350 °C in r²SCAN+rVV10; 300 °C in optB88-vdW, though it's unlimited at a lower temperature. Only thresholds tell the two apart, so it may still rise in step with the dose. Up to 400 °C the film is etched as IrO3 in only some functionals (150 to 400 °C in RPBE), so that may be their error. At 150 °C that gas's vapour pressure is about 1e-13 Pa in rev-vdW-DF2, 1e-20 Pa in r²SCAN+rVV10, 1e-14 Pa in optB88-vdW and 1e4 Pa in RPBE. Whether rev-vdW-DF2 has a window rests on which adsorbates are assumed to crowd each other.", "rev-vdW-DF2": {"outcomes": {"50 to 275 °C": "unlimited growth, with solid C favoured", "300 °C": "self-limited growth", "325 to 550 °C": "unlimited growth, with solid C favoured", "575 to 650 °C": "etching"}, "°C": [100, 150, 200, 250, 300, 350, 400], "Ir in a cycle": [62, 960, 140, 100, 13, 10, 60], "Ir from the precursor alone, with no sink for its carbon": [45, 0, 0, 0.055, 1.6, 8.5, 66], "Ir from the precursor alone, if its residues can form solids, and its carbon graphite, with no barrier": [45, 0, 0, 0.052, 13, 11, 72], "C left in broken ligands by its first dose": [9.6, 9.9, 16, 16, 13, 11, 11]}, "r²SCAN+rVV10": {"outcomes": {"50 °C": "growth; the deposit rises steeply with a longer dose of Ir(CH2CHCH2)3, to several layers", "75 to 325 °C": "unlimited growth, with solid C favoured", "350 °C": "self-limited growth", "375 to 650 °C": "unlimited growth, with solid C favoured"}, "°C": [100, 150, 200, 250, 300, 350, 400], "Ir in a cycle": [26, 570, 5700, 42000, 530, 19, 34], "Ir from the precursor alone, with no sink for its carbon": [13, 340, 3900, 0.0067, 0.67, 4.2, 29], "Ir from the precursor alone, if its residues can form solids, and its carbon graphite, with no barrier": [13, 340, 3900, 0.55, 1100, 22, 53], "atoms a nm² in a cycle with longer doses of Ir(CH2CHCH2)3": {"50 °C": {"times as long": [1, 10, 100], "Ir": [2.2, 11, 50]}, "350 °C": {"times as long": [1, 10, 100], "Ir": [19, 47, 320]}}, "C left in broken ligands by its first dose": [10, 10, 10, 11, 16, 13, 13]}, "optB88-vdW": {"outcomes": {"50 °C": "unlimited growth, with solid C favoured", "75 to 100 °C": "growth; the deposit rises steeply with a longer dose of Ir(CH2CHCH2)3, to several layers", "125 to 275 °C": "unlimited growth, with solid C favoured", "300 °C": "self-limited growth", "325 to 625 °C": "unlimited growth, with solid C favoured", "650 °C": "etching"}, "°C": [100, 150, 200, 250, 300, 350, 400], "Ir in a cycle": [13, 350, 450, 390, 27, 11, 44], "Ir from the precursor alone, with no sink for its carbon": [0.028, 0, 0, 0.026, 2.8, 12, 46], "Ir from the precursor alone, if its residues can form solids, and its carbon graphite, with no barrier": [0.028, 0, 0, 0.026, 9.3, 11, 44], "atoms a nm² in a cycle with longer doses of Ir(CH2CHCH2)3": {"75 °C": {"times as long": [1, 10, 100], "Ir": [18, 170, 960]}, "100 °C": {"times as long": [1, 10, 100], "Ir": [13, 120, 870]}}, "C left in broken ligands by its first dose": [9.1, 9.0, 15, 16, 13, 11, 11]}, "RPBE": {"outcomes": {"50 to 125 °C": "self-limited growth", "150 to 200 °C": "etching, with solid C favoured", "225 to 650 °C": "etching"}, "°C": [100, 150, 200, 250, 300, 350, 400], "Ir in a cycle": [1.6, -1.1, -7.0, -420, -4600, -12000, -23000], "Ir from the precursor alone, with no sink for its carbon": [0, 0, 0, 0.21, 1.9, 6.4, 9.0], "Ir from the precursor alone, if its residues can form solids, and its carbon graphite, with no barrier": [0, 0, 0, 0.25, 4.7, 13, 70], "atoms a nm² in a cycle with longer doses of Ir(CH2CHCH2)3": {"50 °C, where a longer dose's amounts are still changing": {"times as long": [1, 10, 100], "Ir": [0.69, 2.0, 1.8]}}, "still_changing_in_the_last_cycle": "50 to 75 °C", "C left in broken ligands by its first dose": [8.2, 9.7, 9.9, 9.7, 9.6, 10, 11]}, "rev-vdW-DF2, if every adsorbate crowds every other": {"50 to 100 °C": "no growth of Ir, with solid IrO2 favoured", "125 to 575 °C": "unlimited growth, with solid C favoured", "600 to 650 °C": "etching"}}, "one_simulated_cycle": {"about": "Cycle 3 of rev-vdW-DF2's simulation at 300 °C, on each nm². Only the largest amounts are given.", "doses": [{"dose": "Ir(CH2CHCH2)3", "gases_given_off_less_taken_up": {"CH2CCH2(g)": 21, "H2(g)": 14, "Ir(CH2CHCH2)3(g)": -13, "CH3CHCH2(g)": 13, "C2H2(g)": 2.5}, "left_after_its_purge": {"C2*": 3.0, "CHCHC*": 2.2, "H*": 0.3, "CHC*": 0.23, "CHCC*": 0.094}}, {"dose": "O2", "gases_given_off_less_taken_up": {"O2(g)": -19, "CO2(g)": 12, "H2O(g)": 2.5, "CO(g)": 1.7, "IrO3(g)": 0.02}, "left_after_its_purge": {"IrO3*": 2.4, "IrO2*": 1.4, "O*": 1.2}}, {"dose": "H2", "gases_given_off_less_taken_up": {"H2(g)": -11, "H2O(g)": 11}, "left_after_its_purge": {}}]}, "simulated_window_up_to_400_°C": {"rev-vdW-DF2": "300 °C", "r²SCAN+rVV10": "350 °C", "optB88-vdW": "300 °C", "RPBE": "50 to 125 °C", "agreement": "All have one, but no temperature is in all of them.", "rev-vdW-DF2, if every adsorbate crowds every other": "none", "what the precursor's own deposition leaves of each window if its carbon can also become graphite with no barrier": {"rev-vdW-DF2": "none", "r²SCAN+rVV10": "none", "optB88-vdW": "none", "RPBE": "50 to 125 °C"}, "caveat": "Within rev-vdW-DF2's window, a long dose of the precursor by itself favours solid C. It might go on decomposing on that solid, which the model can't show, so a real window may end far lower.", "solids_within_a_cycle": "At 300 °C rev-vdW-DF2 favours solid C after Ir(CH2CHCH2)3, by 1.25 eV an atom; and IrO2 after O2, by 0.42 eV an atom. The model keeps such atoms on top, for another dose to remove, so a real film may be less pure, or that solid."}}